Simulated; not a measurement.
{"formula": "Sc4AuGeO", "space_group": "Cmcm", "property": "Mössbauer parameters", "of": {"nucleus": "197Au"}, "method": {"name": "r²SCAN", "program": "dft", "known_error": "Those of linear gold(I) were 11 to 38% too small, and those of square-planar gold(III) up to 1.9 mm/s off, most of all where the measured one is near zero."}, "notes": ["Spin–orbit coupling is left out, which can move the gradients at and beside Au. In our tests it moved some heavy elements' by next to nothing, and Bi's in Bi₂Se₃ by over half.", "The line was fitted to shifts from −1.47 to +2.45 mm/s, so one outside that range may be further off."], "values": {"sites": {"Au": {"isomer_shift_mm_per_s": null, "quadrupole_splitting_mm_per_s": 2.75, "Vzz_1e21_V_per_m2": 25.8, "asymmetry": 0.16, "Vzz_axis": "along b (towards a neighbouring Sc)"}}}, "structure": {"cell": {"a": 5.993, "b": 14.282, "c": 5.972}, "sites": [["Sc", "4c", 0, 0.0724, 0.25], ["Sc", "4c", 0, 0.4202, 0.25], ["Sc", "8d", 0.25, 0.25, 0], ["Au", "4c", 0, 0.8842, 0.25], ["Ge", "4c", 0, 0.6138, 0.25], ["O", "4c", 0, 0.2522, 0.25]], "relaxed_in": "r²SCAN", "starting_structure": "a calculated one from the Alexandria database"}, "ground_state": {"method": "r²SCAN", "program": "dft", "energy_above_hull_meV_per_atom": 78, "magnetic_order": "none"}, "notes_on_the_results": {"notes": ["The parameters are for atoms at rest. Velocities are for the γ ray of 77.3 keV. The splitting has the sign of eQVzz, for the ground level's tabulated quadrupole moment Q of +547 mb (Stone, IAEA, INDC(NDS)-0833, 2021).", "At Au the isomer shift comes out as +6.66 mm/s.", "By Löwdin's projections in the DFT code, Au's d orbitals hold 9.53 electrons, and dxy + dx²−y² − (dxz + dyz)/2 − dz² is +0.04, with z along the axis of Vzz. These counts move charge from anions to cations, so they compare only between sites with like neighbours, and to about 0.03 electron. A positive imbalance makes Vzz more positive, but uneven p orbitals, which aren't counted, often outweigh it.", "The isomer shift is against a source in Pt, from the density at the nucleus by a straight line that is fitted to the measured shifts of 12 sites. It misses those by nearly a fifth of their range, so the shift isn't given as a value."]}, "run_times": {"this_property": ["r²SCAN single point with electric field gradients (14 atoms, 864 k-points): 2.0 min on 4 vCPUs (Intel Xeon).", "r²SCAN single point with electric field gradients on a coarser k-mesh as a check (14 atoms, 420 k-points): 29 s on 4 vCPUs (Intel Xeon).", "r²SCAN single point (14 atoms, 420 k-points): 19 s on 16 vCPUs (AMD EPYC).", "Together these used 15 vCPU-minutes."]}}